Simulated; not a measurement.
{"formula": "ThO2", "space_group": "Fm-3m", "property": "the elastic constants, and the bulk, shear and Young's moduli", "method": {"name": "small strains, starting from the crystal as relaxed in r²SCAN+rVV10", "program": "our DFT code", "run_in": "r²SCAN+rVV10", "as_run": ["Our DFT code strained the relaxed crystal, in r²SCAN+rVV10."], "in_general": "The cell is strained slightly along each independent direction, its atoms are relaxed, and the elastic constants are read from the stresses, in the ground state's own method and magnetic order. The moduli are Hill's means for a dense polycrystal at 0 K. They say how a perfect crystal gives at first, and nothing of when it yields or breaks. Our DFT code, VASP or ABINIT gives the forces and stresses, and our own scripts fit the constants to them. Outside our DFT code they also relax the atoms, and they correct VASP's stress for its cutoff."}, "notes": ["Our DFT code strained the relaxed crystal, in r²SCAN+rVV10."], "values": {"bulk_modulus_in_GPa": 205, "shear_modulus_in_GPa": 96, "Young's_modulus_in_GPa": 249}, "structure": {"cell": {"a": 5.587}, "sites": [["Th", "4a", 0, 0, 0], ["O", "8c", 0.25, 0.25, 0.25]], "relaxed_in": "r²SCAN+rVV10", "starting_structure": "a measured one from the Crystallography Open Database"}, "notes_on_the_results": {"notes": ["Elastic constants in GPa (atoms relaxed under strains of about 1%): C₁₁ = 377, C₁₂ = 119, C₄₄ = 78.7.", "A polycrystal, by Hill's mean: bulk modulus 205 GPa, shear modulus 96.0 GPa, Young's modulus 249 GPa, Poisson's ratio 0.30."]}, "run_times": {"this_calculation": ["Our DFT code, r²SCAN+rVV10 relaxation in a fixed cell for the elastic constants, 2 runs (3 atoms, 432 k-points, 3 steps): 5 to 7 s each on 4 vCPUs."]}}